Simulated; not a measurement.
{"formula": "ZnNiPuO6", "space_group": "C2/c", "property": "magnetic ordering temperature, exchange couplings and magnons", "method": {"name": "r²SCAN+U (U = 2.4 eV on Ni and 1 eV on Pu) fit to collinear orders' energies, with a classical Monte Carlo", "program": "The DFT code and UppASD 6.0.2", "known_error": "On oxides and fluorides with a U it was mostly too low, and came within a quarter of the measured ordering temperature for 7 of 9 in our first test but only 1 of 11 in a second, where it gave 0.1 to 2 times the measured one, and it was far too high for a ferromagnetic iodide."}, "notes": ["These values belong to the calculated collinear order, which may well not be the real one, and another order would have others.", "The couplings are from the energies of collinear orders, with the relaxed crystal held. 23 runs were made, in cells of up to 36 atoms. The k-meshes have 48 to 108 points.", "The Curie–Weiss temperature is much rougher than an ordering temperature, and can have the wrong sign where couplings compete.", "With the same couplings, quantum spins S would have mean-field and Curie–Weiss temperatures (S + 1)/S times as large as these classical ones.", "With a U the couplings and magnons may still be too strong. Classical spins order too low, which can hide that in the temperature.", "The remaining notes are on the crystal's structure and ground state.", "In our tests on oxides, the gap in r²SCAN with a U missed measured ones by 0.5 eV on average, and was about as often too wide as too narrow.", "r²SCAN+U can choose the wrong magnetic order, or give one to a crystal that really has none."], "caution": "Some of these results are doubtful; see the notes after them.", "structure": {"cell": {"a": 5.245, "b": 8.515, "c": 9.056, "beta": 90.85}, "sites": [["Zn", "4a", 0, 0, 0], ["Ni", "4e", 0, 0.3221, 0.25], ["Pu", "4e", 0, 0.6626, 0.25], ["O", "8f", 0.1434, 0.4874, 0.3684], ["O", "8f", 0.1579, 0.167, 0.3656], ["O", "8f", 0.1593, 0.176, 0.8716]], "relaxed_in": "r²SCAN+U (U = 2.4 eV on Ni and 1 eV on Pu)", "starting_structure": "a calculated one from the Alexandria database"}, "values": {"neel_temperature_K": null}, "ground_state": {"method": "r²SCAN+U", "program": "dft", "energy_above_hull_meV_per_atom": 217, "magnetic_order": "antiferromagnetic"}, "notes_on_the_results": {"notes": ["Because of the f moments of Pu, none of the figures below is given as a value.", "They are fitted to E = −Σ J e·e over pairs of unit vectors, so a positive J favours parallel spins. There are 16 couplings, out to 6.7 Å, which take in those of longer bonds. Of the couplings, 12 are too small to tell from none, and taken as none. The fit has no separate term for one bond within that reach, at 5.99 Å, so its coupling is either missing or taken in by others. The fit misses the energies by 0.40 meV per spin, where those energies span 8.2 meV per spin. With only 7 of the couplings it misses by 0.44, so the others may be standing in for something else, and the results are rough. The spins are Ni 1.0 and Pu 1.0 μB, by the orders' net moments. Spin–orbit coupling is left out, and the functional describes the f moments of Pu badly, so what follows may be far from the truth. One of the orders lies 1.8 meV per spin below the calculated order.", "The chief couplings in meV, each with the first atom's number of such neighbours and how their spins lie: Ni–Pu +0.86 (1 at 2.90 Å, opposed), −2.67 (2 at 2.95 Å, opposed), +0.45 (2 at 4.53 Å, parallel), +0.44 (1 at 5.62 Å, opposed).", "All of one atom's couplings add up to: Ni +4.93, Pu +4.93 meV. In such a sum each counts as positive where it favours this order. In the model, parallel spins lie 4.0 meV per spin above this order, with the structure held.", "Cooled in UppASD, the model ends in another collinear order, 1.3 meV per spin below this order. That gain is 34.5% of the cooled state's energy. In that state the Ni–Pu pairs at 2.90 Å that are opposed in this order have a mean cosine of +1.00, and the Ni–Pu pairs at 5.62 Å that are opposed in this order have a mean cosine of +1.00.", "In a classical Monte Carlo (UppASD) the cooled state orders at 17 K, against 29 K in mean field. That state isn't the collinear order that was calculated. The Curie–Weiss temperature is −12 K for these classical spins.", "The remaining notes are on the crystal's structure and ground state.", "The crystal's relaxation began in space group P-31c with 18 atoms in the primitive cell, and didn't keep that symmetry.", "The ground state's moments on plutonium are the spins alone, without the orbital moments that spin–orbit coupling brings. The real moments on plutonium, and their order, may be quite different, or they may vanish."]}, "run_times": {"this_property": ["r²SCAN+U single point, 23 runs (spin-polarised): from 31 s (18 atoms, 108 k-points) to 2.9 min (36 atoms, 48 k-points) on 16 vCPUs, summing to 35 min.", "UppASD, classical Heisenberg Monte Carlo temperature scan with the model's ground state (4 spins and 12 couplings per cell, supercells of some thousands of spins): 28 s on 16 vCPUs (AMD EPYC).", "Together these used 9.5 vCPU-hours."]}}